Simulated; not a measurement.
{"subject": "Diffusion of one Co adatom on Al(111) with In in a quarter of its top layer", "series": ["Adatoms on Al(111) with In in a quarter of its top layer, in which the adatom changes", "Co adatoms on Al(111), with a solute in a quarter of its top layer, in which the solute changes"], "substrate": "The cell has Al₆₀In₄ and one adatom, in 11.28 × 11.28 Å at 60°, and is 22.4 Å high. It was cut from the fcc crystal (a = 3.990 Å in r²SCAN+rVV10), with close-packed rows along x, and its lowest 32 atoms are held. The added element's arrangement is a chosen model, p(2×2), and wasn't compared with others, such as mixed, clustered or misfitted ones. The clean slab was relaxed in each semilocal method, also from one random shake, which found nothing lower by over 0.02 eV. No other reconstruction was tried, whatever the real face does.", "method": {"r²SCAN+rVV10": "Plane-wave PAW in the DFT code, with a cutoff of 510 eV (the middle of a smooth one), 3 × 3 k-points centred on Γ, Gaussian smearing of 0.15 eV extrapolated to zero, and a dipole correction. Spin is collinear, with a free moment. Each site and saddle is converged to 0.03 eV/Å on DFT's own forces, and each saddle's DFT curvature along its path is negative or nearly zero, unless a doubt says otherwise. Forces had an SCF tolerance of 1e-6 eV an atom, which is looser than the default. Each energy had the default, and the program's search for lower electronic states.", "PBEsol": "Converged in the same way at its own lattice constant (+0.6%), with a cutoff of 420 eV. Its points began at r²SCAN+rVV10's, and it had no search of its own for other sites or paths.", "RPBE": "Converged in the same way at its own lattice constant (+1.9%), with a cutoff of 420 eV. r²SCAN+rVV10's points didn't give its barriers, so it had a search of its own, from those paths.", "search": "The learned potential PET-OMat-S v1.0.0, corrected to this case's 62 r²SCAN+rVV10 points, proposed the structures. From 8 unlike places it found 2 sites and traced 1 path between sites, and 5 exchanges with one surface atom, of which DFT followed the lowest if it came within about 0.6 eV of the hops. Every energy here is DFT's, but which sites a saddle joins, and the stability of each point in other directions, rest on that corrected potential.", "left_out": "The energies have no zero-point or thermal part, and no spin–orbit coupling. The cell is neutral, and the surface has no defects but those named."}, "known_errors": ["No measurement on a strained, capped, alloyed or partly covered metal was compared. Against 87 measured barriers on flat faces, mostly of metals, r²SCAN+rVV10's median error is 26% (0.08 eV), more often too high than too low, which misses our mark of 20%. Between cases that share an adatom or a substrate and differ by over 0.1 eV, it has the right order in 169 of 186 pairs, with a mean error of 47% of the mean difference. The measurements have errors too, and those of different laboratories sometimes differ severalfold. On the 67 that all three have, the median errors are 25% in r²SCAN+rVV10, 26% in PBEsol and 19% in RPBE.", "Against 26 measured adsorption energies of metal atoms, nearly all on metals, r²SCAN+rVV10's median error is 26% (0.53 eV; always guessing the measured median gives 15%), and it binds too strongly in 21. That misses our mark of 10%.", "A harder search from other starts, begun on another potential, was made for 24 random cases of this sort. It changed none of 31 barriers by over 0.03 eV, and 2 more had a value in only one of the searches. Rearranged structures are only met by chance, and it met one over 0.1 eV below the usual search's lowest in 1 of those cases. In one its lowest site was 1.6 eV (20%) higher.", "In 15 random cases on flat metals, two more layers with a finer k-mesh and more vacuum changed barriers by a mean of 0.01 eV (2% of their mean size) and at most 0.03 eV, and adsorption energies by a mean of 0.04 eV (1% or less of their mean size) and at most 0.14 eV. In 1 case the larger cell gave no barrier. In one more the two cells' lowest sites were unlike structures, 2.8 eV apart.", "In 11 random cases on flat metals, a wider cell changed barriers by a mean of 0.01 eV (3% of their mean size) and at most 0.07 eV, and adsorption energies by a mean of 0.04 eV (1% of their mean size) and at most 0.11 eV. In one more the two cells' lowest sites were unlike structures, 1.1 eV apart."], "meanings": "An adsorption energy is from the clean slab and the free atom, and is negative where the atom binds. A barrier for hopping is the highest saddle on the lowest route that was found from the adatom's lowest site to a copy of it, less that site's energy. A structure counts as rearranged, and not as a site, if an atom of the slab has left its place, or if the adatom lies over 2 Å below where it would touch the slab from above (by covalent radii). In an exchange the adatom takes a surface atom's place, and that atom becomes the adatom. Its barrier also counts from the lowest site.", "doubts": ["Some of these results are doubtful; see the notes after them."], "energies_eV": {"barrier for hopping, in the easiest direction": {"r²SCAN+rVV10": 0.696, "PBEsol": 0.751, "RPBE": 0.795}, "barrier for exchange with a surface atom": {"r²SCAN+rVV10": 0.602, "PBEsol": 0.357, "RPBE": 0.515}, "adsorption energy": {"r²SCAN+rVV10": -3.641, "PBEsol": -4.832, "RPBE": -3.593}, "adsorption energy in the rearranged structure": {"r²SCAN+rVV10": -5.192}}, "agreement_between_methods": ["The barrier for hopping spans 0.099 eV among these 3 methods, or 13% of their mean size.", "The adsorption energy spans 1.239 eV among these 3 methods, or 31% of their mean size.", "Of the easiest hop and exchange, exchange is lower in r²SCAN+rVV10, PBEsol and RPBE.", "They agree on the sign of each energy that more than one of them gives."], "rates_per_second": {"about": "At 25, 100, 250 and 400 °C, for crossing one copy of that saddle from the site that its barrier counts from, by transition-state theory with no tunnelling or recrossing. Every method takes r²SCAN+rVV10's prefactors, which treat the adatom alone, on a held slab, as a quantum harmonic oscillator. The prefactors haven't been checked against measurements, and an error of 0.1 eV in a barrier changes a rate 49-fold at 25 °C and 5.6-fold at 400 °C.", "hopping, in the easiest direction": {"prefactor": "3.6e12, 3.6e12, 3.6e12, 3.6e12 (from vibrations of 4.1, 4.1 and 4.1 THz at the site, and 3.6 and 5.4 THz across the saddle)", "r²SCAN+rVV10": "6.2e0, 1.4e3, 7.1e5, 2.2e7", "PBEsol": "7.3e-1, 2.6e2, 2.1e5, 8.5e6", "RPBE": "1.3e-1, 6.6e1, 7.9e4, 4.0e6", "fastest_over_slowest": "47, 22, 9, 5.5"}, "exchange with a surface atom": {"prefactor": "3.6e12, 3.6e12, 3.6e12, 3.6e12 (assumed to be that for hopping in the easiest direction, so these rates may be tenfold off or more)", "r²SCAN+rVV10": "2.4e2, 2.7e4, 5.7e6, 1.1e8", "PBEsol": "3.3e6, 5.4e7, 1.3e9, 7.6e9", "RPBE": "7.1e3, 4.0e5, 3.9e7, 5.0e8", "fastest_over_slowest": "1.4e4, 2.0e3, 2.3e2, 68"}}, "routes_in_r²SCAN+rVV10": {"barrier for hopping, in the easiest direction": "Routes of this height span the whole plane. On the corrected potential one of them has 2 moves, of 3.3 and 3.2 Å, and advances by (-2.8, 4.9) Å.", "barrier for exchange with a surface atom": "On the corrected potential the Al atom that is pushed out ends 1.6 Å from where the adatom was."}, "sites_and_saddles_in_r²SCAN+rVV10": {"lowest site": {"place": "an hcp hollow (above an atom of the second layer)", "nearest_neighbours_A": "3 Al at 2.34, 3 In at 3.00", "height_over_the_clean_slab's_outermost_atom_A": 0.33, "most_displaced_atom_of_the_slab": "In, by 0.35 Å", "adatom's_Hirshfeld_moment_muB": 1.49, "cell's_moment_muB": 1.25, "change_in_the_work_function_eV": 0.03, "atoms_around_the_adatom_A": "Co 0.00 0.00 0.00; Al -1.49 0.86 -1.59; Al 0.00 -1.72 -1.59; Al 1.49 0.86 -1.59; In -2.59 -1.50 -0.10; In 0.00 3.00 -0.10; In 2.60 -1.50 -0.10; Al 0.00 0.00 -3.84"}, "saddle of the hop": {"energy_over_the_lowest_site_eV": 0.696, "place": "0.6 Å from an fcc hollow (above no atom of the second layer)", "nearest_neighbours_A": "1 Al at 2.31, 1 Al at 2.47, 1 In at 2.56", "height_over_the_clean_slab's_outermost_atom_A": 0.45, "most_displaced_atom_of_the_slab": "In, by 0.65 Å", "adatom's_Hirshfeld_moment_muB": 1.86, "cell's_moment_muB": 1.68, "change_in_the_work_function_eV": -0.07, "adatom's_rough_share_of_the_motion_along_the_path": 0.59, "atoms_around_the_adatom_A": "Co 0.00 0.00 0.00; Al 1.19 -0.56 -1.89; Al -0.64 1.81 -1.54; In -2.51 -0.46 -0.14; Al -0.55 -2.61 -1.43; Al 2.20 1.97 -1.54; In 3.67 -0.52 -0.27; Al 2.36 -2.99 -1.63; Al -0.55 -1.31 -3.93; Al 0.86 1.15 -3.94"}, "saddle of the exchange": {"energy_over_the_lowest_site_eV": 0.602, "nearest_neighbours_A": "1 Al at 2.26, 2 Al at 2.31", "height_over_the_clean_slab's_outermost_atom_A": 0.08, "most_displaced_atom_of_the_slab": "Al, by 1.33 Å, with its neighbours 1 Co at 2.26, 2 Al at 2.56, 2 In at 2.83 Å", "adatom's_Hirshfeld_moment_muB": 1.25, "cell's_moment_muB": 1.11, "change_in_the_work_function_eV": -0.02, "adatom's_rough_share_of_the_motion_along_the_path": 0.13, "atoms_around_the_adatom_A": "Co 0.00 0.00 0.00; Al 0.00 -2.24 -0.22; Al -1.49 1.20 -1.30; Al 1.49 1.20 -1.29; In -2.65 -1.27 -0.27; In 2.66 -1.28 -0.28; In 0.00 3.45 0.06; Al 0.00 0.19 -3.46"}, "end of the exchange": {"place": "in the place of the atom that it pushed out", "nearest_neighbours_A": "1 Al at 2.32, 2 Al at 2.41, 1 Al at 2.42, 2 Al at 2.55, 1 Al at 2.59, 1 Al at 2.60", "height_over_the_clean_slab's_outermost_atom_A": -1.72, "most_displaced_atom_of_the_slab": "Al, by 1.77 Å, with its neighbours 1 Co at 2.32, 2 In at 2.93 Å", "adatom's_Bader_charge_e": -3.35, "adatom's_Hirshfeld_moment_muB": 0.0, "change_in_the_work_function_eV": 0.05, "atoms_around_the_adatom_A": "Co 0.00 0.00 0.00; Al 0.01 0.01 2.32; Al -1.43 -0.77 -1.78; Al 1.44 -0.76 -1.77; Al 0.00 1.61 -1.81; Al 1.41 2.06 0.50; Al -1.40 2.07 0.50; Al -1.37 -2.13 0.54; Al 1.38 -2.13 0.54; In -2.91 -0.03 2.02; In 2.92 -0.03 2.02; Al 0.00 -3.29 -1.68; Al -2.86 1.63 -1.79; Al 2.87 1.63 -1.79"}, "other site 1": {"energy_over_the_lowest_site_eV": 0.147, "place": "an fcc hollow (above no atom of the second layer)", "nearest_neighbours_A": "3 Al at 2.38, 1 In at 2.99, 2 In at 3.00", "height_over_the_clean_slab's_outermost_atom_A": 0.42, "most_displaced_atom_of_the_slab": "In, by 0.37 Å", "adatom's_Hirshfeld_moment_muB": 1.67, "cell's_moment_muB": 1.52, "change_in_the_work_function_eV": 0.03, "atoms_around_the_adatom_A": "Co 0.00 0.00 0.00; Al -1.47 -0.85 -1.67; Al 0.00 1.70 -1.67; Al 1.47 -0.85 -1.67; In 0.00 -2.99 -0.17; In -2.59 1.50 -0.17; In 2.59 1.50 -0.17"}, "rearranged structure": {"energy_over_the_lowest_site_eV": -1.552, "place": "beneath the surface", "nearest_neighbours_A": "3 Al at 2.48, 1 In at 2.58, 1 Al at 2.72, 3 Al at 2.73, 2 Al at 2.74", "height_over_the_clean_slab's_outermost_atom_A": -1.61, "most_displaced_atom_of_the_slab": "In, by 0.97 Å, with its neighbours 1 Co at 2.58 Å", "adatom's_Hirshfeld_moment_muB": 0.0, "change_in_the_work_function_eV": 0.03, "atoms_around_the_adatom_A": "Co 0.00 0.00 0.00; Al 1.38 -0.80 -1.89; Al 0.00 1.60 -1.89; Al -1.39 -0.80 -1.89; In -0.03 -0.01 2.58; Al 2.70 0.00 0.39; Al 1.35 2.34 0.39; Al 1.34 -2.34 0.39; Al -1.35 -2.34 0.39; Al -1.36 2.34 0.39; Al -2.71 0.00 0.39; Al 2.85 1.65 -1.88; Al 0.00 -3.29 -1.88; Al -2.86 1.65 -1.88"}}, "in_the_other_searches": {"RPBE": {"lowest site": {"place": "an hcp hollow (above an atom of the second layer)", "nearest_neighbours_A": "3 Al at 2.31", "size_of_the_adatom's_moment_muB": 0.0}, "saddle of the easiest hop": {"nearest_neighbours_A": "1 Al at 2.26, 1 Al at 2.37, 1 Al at 2.50, 1 In at 2.59", "size_of_the_adatom's_moment_muB": 0.63}}}, "clean_surface": {"work_function_eV": {"r²SCAN+rVV10": 4.18, "PBEsol": 4.08, "RPBE": 3.89}}, "free_atom": {"moment_muB": {"r²SCAN+rVV10": 3.0, "PBEsol": 3.0, "RPBE": 3.0}}, "notes_on_the_results": {"doubts": ["The search met a structure in which the atom has gone beneath the surface, or displaced or reacted with its atoms, and which is 1.55 eV lower in r²SCAN+rVV10 and 1.41 eV lower in RPBE. So any barriers are those of a metastable adatom, and the barrier to that structure, which wasn't calculated, may be lower.", "The methods give the adatom unlike spins at its lowest site, with 1.5 μB in r²SCAN+rVV10, 0.0 μB in PBEsol and 0.0 μB in RPBE."]}, "run_times": ["r²SCAN+rVV10 relaxation of a bulk metal in the DFT code (1 atoms): 7 s on 8 vCPUs (AMD EPYC).", "r²SCAN+rVV10 relaxation of a clean slab (64 atoms): 98 s on 16 vCPUs (AMD EPYC).", "search for sites and paths on the learned potential PET-OMat-S v1.0.0 (65 atoms): 316 s on 8 vCPUs (AMD EPYC).", "r²SCAN+rVV10 single points that steer the search in the DFT code, 14 runs (65 atoms): 75 to 342 s each on 16 vCPUs (AMD EPYC, AMD EPYC 9755, Intel Xeon, Intel Xeon 6975P-C).", "search for sites and paths on the learned potential PET-OMat-S v1.0.0, corrected to the DFT points so far, 9 runs (65 atoms): 329 to 1,104 s each on 8 vCPUs (AMD EPYC).", "r²SCAN+rVV10 points that settle a minimum, and its search for lower states, in the DFT code, 5 runs (65 atoms): 230 to 628 s each on 16 vCPUs (AMD EPYC, Intel Xeon).", "r²SCAN+rVV10 points that settle a saddle, and its search for lower states, in the DFT code, 6 runs (65 atoms): 275 to 1,938 s each on 16 vCPUs (AMD EPYC, Intel Xeon).", "r²SCAN+rVV10 single point of a clean slab, with the search for lower states, in the DFT code (64 atoms): 255 s on 16 vCPUs (Intel Xeon).", "r²SCAN+rVV10 states of a free atom in the DFT code (1 atoms): 152 s on 8 vCPUs (AMD EPYC).", "r²SCAN+rVV10 single points for the adatom's vibrations in the DFT code, 2 runs (65 atoms): 484 to 1,349 s each on 16 vCPUs (AMD EPYC 9755, Intel Xeon).", "PBEsol relaxation of a bulk metal in the DFT code (1 atoms): 5 s on 8 vCPUs (AMD EPYC).", "PBEsol relaxation of a clean slab, 2 runs (64 atoms): 16 to 139 s each on 16 vCPUs (Intel Xeon, Intel Xeon 6975P-C).", "PBEsol single point of a clean slab, with the search for lower states, in the DFT code (64 atoms): 109 s on 16 vCPUs (Intel Xeon 6975P-C).", "PBEsol states of a free atom in the DFT code (1 atoms): 26 s on 8 vCPUs (AMD EPYC).", "PBEsol points that settle a minimum, and its search for lower states, in the DFT code, 2 runs (65 atoms): 170 to 179 s each on 16 vCPUs (Intel Xeon).", "PBEsol points that settle a saddle, and its search for lower states, in the DFT code, 4 runs (65 atoms): 133 to 384 s each on 16 vCPUs (AMD EPYC, Intel Xeon).", "RPBE relaxation of a bulk metal in the DFT code (1 atoms): 6 s on 8 vCPUs (AMD EPYC).", "RPBE relaxation of a clean slab, 2 runs (64 atoms): 19 to 105 s each on 16 vCPUs (Intel Xeon, Intel Xeon 6975P-C).", "RPBE single point of a clean slab, with the search for lower states, in the DFT code (64 atoms): 91 s on 16 vCPUs (AMD EPYC).", "RPBE states of a free atom in the DFT code (1 atoms): 30 s on 8 vCPUs (AMD EPYC).", "RPBE points that settle a minimum, and its search for lower states, in the DFT code, 4 runs (65 atoms): 105 to 245 s each on 16 vCPUs (AMD EPYC, Intel Xeon).", "RPBE points that settle a saddle, and its search for lower states, in the DFT code, 5 runs (65 atoms): 137 to 538 s each on 16 vCPUs (AMD EPYC, Intel Xeon).", "RPBE single points that steer the search in the DFT code, 6 runs (65 atoms): 34 to 113 s each on 16 vCPUs (AMD EPYC 9755, Intel Xeon 6975P-C, Intel Xeon Platinum 8488C)."]}